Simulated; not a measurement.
{"formula": "KCN", "space_group": "Pmmn", "property": "surface energy and band edges", "of": {"face": "(0 1 0)", "termination": "KCN, with KCN at 3.04 Å beneath it as cut"}, "method": {"name": "r²SCAN on a slab, with HSE06 for the band edges that are marked so", "program": "dft", "known_error": "In our tests on ten faces, ionisation energies were on average 0.4 eV off in HSE06 and 0.8 in r²SCAN, and up to 1.1 and 1.7 too low (MgO), and seven faces' affinities 0.3 and 0.4 eV off on average, and up to 0.9 and 1.2; the surface energy is untested."}, "notes": ["The cut breaks 9.0 K–C (3.12 Å) and 9.0 K–N (3.08 Å) bonds per nm², for the two new faces together.", "The slab is bare and stoichiometric. A learned potential (PET-OMat) chose its cut and starting positions, from which r²SCAN relaxed it, with its middle held. A reconstruction may have been missed.", "The remaining notes are on the crystal's structure and ground state.", "The gap in r²SCAN is typically 20 to 30% too narrow, by our tests."], "caution": "Some of these results are doubtful; see the notes after them.", "structure": {"origin_choice": 2, "cell": {"a": 4.199, "b": 6.085, "c": 5.3}, "sites": [["K", "2a", 0.25, 0.25, 0.225], ["C", "2b", 0.25, 0.75, 0.3593], ["N", "2b", 0.25, 0.75, 0.1387]], "relaxed_in": "r²SCAN", "starting_structure": "a calculated one from the Materials Cloud three-dimensional crystals database, as copied in the data set Massive Atomic Diversity", "slab": {"atoms": 24, "thickness_A": 24.3, "surface_cell": {"a": 4.2, "b": 5.3, "gamma": 90.0}}}, "values": {"surface_energy_J_per_m2": 0.13, "ionisation_energy_eV": 6.54, "electron_affinity_eV": 0.86, "ionisation_energy_hse06_eV": 7.29, "electron_affinity_hse06_eV": 0.4, "gap_at_face_eV": 5.68, "tensile_surface_stress_averaged_over_directions_N_per_m": 0.3, "outer_atoms_move_out_from_slab_middle_A": {"K": -0.05, "C": 0.09, "N": -0.1}}, "ground_state": {"method": "r²SCAN", "program": "dft", "energy_above_hull_meV_per_atom": 121, "magnetic_order": "none"}, "notes_on_the_results": {"notes": ["The face is weakly bound and r²SCAN lacks long-range dispersion forces, so its surface energy may be too low."]}, "run_times": {"this_property": ["The learned potential PET-OMat, first guess at the structure, which DFT may not use (6 atoms): 9 s on 4 vCPUs (AMD EPYC).", "The learned potential PET-OMat, screening and relaxations of candidate slabs, 3 runs (at most 128 atoms): from 86 s (1 face) to 3.9 min (12 faces) on 16 vCPUs, summing to 6.8 min.", "r²SCAN relaxation in a fixed cell, 8 runs (cell with vacuum): from 9 s (42 atoms, 9 k-points, 3 steps) to 40 s (48 atoms, 4 k-points, 8 steps) on 16 vCPUs, summing to 2.7 min.", "r²SCAN single point, 10 runs: from 7 s (6 atoms, 80 k-points) to 58 s (48 atoms, 4 k-points, cell with vacuum) on 4 vCPUs (Intel Xeon), summing to 3.6 min.", "r²SCAN single point, 6 runs (cell with vacuum): from 17 s (72 atoms, 8 k-points) to 63 s (72 atoms, 9 k-points) on 16 vCPUs, summing to 3.0 min.", "r²SCAN single point with band energies, 4 runs (cell with vacuum): from 19 s (24 atoms, 20 k-points, bands at 33 k-points) to 1.9 min (72 atoms, 8 k-points, bands at 14 k-points) on 16 vCPUs (Intel Xeon), summing to 4.8 min.", "r²SCAN single point with band energies, 2 runs (6 atoms, 54 k-points, bands at 1 k-point): 6 s each on 4 vCPUs (Intel Xeon).", "HSE06 single point with band energies (6 atoms, 54 k-points, bands at 3 k-points): 4 s on 16 vCPUs (AMD EPYC).", "HSE06 single point, 4 runs (cell with vacuum): from 15 s (18 atoms, 9 k-points) to 64 s (48 atoms, 4 k-points) on 16 vCPUs, summing to 2.5 min.", "Together these used 5.6 vCPU-hours.", "These runs were for 4 cuts of its faces together."]}}